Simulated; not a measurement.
{"formula": "Y5Pt2O12", "space_group": "C2/m", "property": "magnetic ground state among collinear orders", "method": {"name": "r²SCAN", "program": "dft", "known_error": "On oxides and halides that come out as metals without a U in our tests, it told rightly whether a magnet has a net moment or is an antiferromagnet in 25 of 44, and gave moments to 32 of 38 that have no magnetic order. Its competing phases and elements may have used one too. Put on one zero, their energies agreed within 0.13 meV per atom in nine of ten, but about one magnetic run in fifty ended in another state."}, "notes": ["The moments are spins alone, and a site's is that within a sphere whose radius is about 0.4 of its atom's shortest bond.", "A label such as O1 counts that element's sites, in the structure's order.", "The values with spin–orbit coupling rest on a further run, with no atom moved and the spins started along c. All the others leave it out.", "Without a U, r²SCAN can turn an insulating oxide or halide with moments into a metal.", "r²SCAN can give a metal moments that are too large, or that the real one lacks, and can choose the wrong order."], "caution": "Some of these results are doubtful; see the notes after them.", "values": {"magnetic_order": "ferromagnetic", "kind_of_order_is_decided_in_this_method": false, "net_moment_μB_per_formula_unit": 1.0, "magnetisation_T": 0.046, "site_moments_μB": {"Pt": 0.18, "O1": 0.09, "O2": 0.04, "O4": 0.05}, "spin_polarisation_at_fermi_level_percent": -91, "whole_band_gap_of_the_insulating_spin_eV": 2.53, "with_spin_orbit": {"sizes_of_spin_moments_μB": {"Pt": 0.13}, "net_spin_moment_μB_per_formula_unit": 0.74}, "without_it_on_the_same_k_points": {"sizes_of_spin_moments_μB": {"Pt": 0.18}, "net_spin_moment_μB_per_formula_unit": 1.0}, "list_of_orders": [{"order": "parallel spins", "energy_meV_per_magnetic_atom": 0}, {"order": "spins opposed in none of the Pt–Pt pairs at 6.19 Å and all at 7.18 Å", "energy_meV_per_magnetic_atom": 0.6}, {"order": "spins opposed in all of the Pt–Pt pairs at 6.19 Å and none at 7.18 Å", "energy_meV_per_magnetic_atom": 4.4}, {"order": "spins opposed in all of the Pt–Pt pairs at 6.19 Å and all at 7.18 Å", "energy_meV_per_magnetic_atom": 5.1}]}, "structure": {"cell": {"a": 12.388, "b": 5.925, "c": 7.18, "beta": 107.06}, "sites": [["Y", "2a", 0, 0, 0], ["Y", "4i", 0.2991, 0, 0.1391], ["Y", "4i", 0.3058, 0, 0.6666], ["Pt", "4h", 0, 0.2479, 0.5], ["O", "4i", 0.0003, 0, 0.3179], ["O", "4i", 0.4997, 0, 0.3128], ["O", "8j", 0.1514, 0.249, 0.0726], ["O", "8j", 0.1671, 0.2636, 0.5857]], "relaxed_in": "r²SCAN", "starting_structure": "a calculated one from the Alexandria database"}, "ground_state": {"method": "r²SCAN", "program": "dft", "energy_above_hull_meV_per_atom": 33}, "notes_on_the_results": {"notes": ["By their coarse meshes of k-points, the list's energies can be several meV off.", "The polarisation is averaged over about 0.1 eV, and is negative since it favours the minority spin.", "The magnetic order is undecided, since the lowest states are too close to rank with confidence. One of them has opposed spins and no net moment, and the values are for another.", "This is the lowest state found from 13 collinear starts. The list's distances and energies, per Pt, are from rougher runs with fewer k-points, on the structure relaxed from parallel spins. With the full k-points, and relaxed only where that promised a gain, the best other state lies 0.4 meV per Pt higher. The list leaves out the state without moments, which lies at +14.0.", "It is a half-metal, with its gap in the majority spin. The polarisation's average reaches an edge of that gap, so the polarisation isn't a half-metal's 100% in the other spin, and the crystal may only be near one.", "Spin–orbit coupling takes the ground state's density of states at the Fermi level from 0.29 to 0.42 per eV per atom."]}}